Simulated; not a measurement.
{"series": "Ions by the loss of Me from MMe2(SiH3), in the gas", "what_changes": "the central atom, M", "about": "These values are gathered from the members' own records, and the series may have further members that aren't given here. A pair of members is compared in the methods that have both. The methods disagree on it if two put it in opposite orders, each by more than any stated margin, and it's otherwise too close to tell if one is within that margin. Signs are counted likewise. A percentage is null where the mean size is within the margin. Agreement between methods doesn't show that they're right.", "quantities": [{"quantity": "the threshold at 0 K of dissociative attachment, with the electron on what is lost, in eV", "methods_and_checks": ["A threshold is the least energy that an electron has to bring for the parts at rest, with no barrier or resonance calculated, and a negative one means that the step gives out energy. Single points in PySCF, in a triple-zeta basis with diffuse functions (quadruple zeta for CCSD(T)), on ωB97X-D3(BJ) structures, with a shared spin–orbit shift and, unless the value is vertical, zero-point energy. A member may never have been made. Each ion has the lowest form that any start reached. Other isomers weren't searched for, and may lie lower. Thresholds of attachment aren't checked against measurements."], "members": [{"member": "e⁻ + AlMe2(SiH3) → AlMe(SiH3) + CH3⁻", "ωB97M-V": 3.48, "PBE0-D3(BJ)": 3.37, "r²SCAN-D4": 3.3, "B2GP-PLYP-D3(BJ)": 3.41, "CCSD(T)": 3.4}, {"member": "e⁻ + GaMe2(SiH3) → GaMe(SiH3) + CH3⁻", "ωB97M-V": 3.08, "PBE0-D3(BJ)": 3.11, "r²SCAN-D4": 3.02, "B2GP-PLYP-D3(BJ)": 3.13, "CCSD(T)": 3.11}, {"member": "e⁻ + InMe2(SiH3) → InMe(SiH3) + CH3⁻", "ωB97M-V": 2.64, "PBE0-D3(BJ)": 2.64, "r²SCAN-D4": 2.52, "B2GP-PLYP-D3(BJ)": 2.64, "CCSD(T)": 2.62}, {"member": "e⁻ + SiMe2(SiH3) → SiMe(SiH3) + CH3⁻", "ωB97M-V": 2.69, "PBE0-D3(BJ)": 3.07, "r²SCAN-D4": 3.09, "B2GP-PLYP-D3(BJ)": 2.9, "CCSD(T)": 2.75}, {"member": "e⁻ + GeMe2(SiH3) → GeMe(SiH3) + CH3⁻", "ωB97M-V": 2.15, "PBE0-D3(BJ)": 2.38, "r²SCAN-D4": 2.39, "B2GP-PLYP-D3(BJ)": 2.3, "CCSD(T)": 2.2}, {"member": "e⁻ + SnMe2(SiH3) → SnMe(SiH3) + CH3⁻", "ωB97M-V": 1.76, "PBE0-D3(BJ)": 1.9, "r²SCAN-D4": 1.89, "B2GP-PLYP-D3(BJ)": 1.78, "CCSD(T)": 1.73}], "agreement": {"margin": 0.05, "all methods": {"on_each_member's_sign": {"agree": 6, "disagree": 0}, "on_each_pair's_order": {"agree": 13, "disagree": 1, "too_close_to_tell": 1}}, "PBE0-D3(BJ) against ωB97M-V": {"on_each_member's_sign": {"agree": 6, "disagree": 0}, "on_each_pair's_order": {"agree": 13, "disagree": 0, "too_close_to_tell": 2}, "mean_difference": 0.112, "mean_absolute_difference_as_percent_of_the_mean_size": 5.6, "mean_absolute_difference_in_changes_between_members_as_percent_of_their_mean_size": 28.4}, "r²SCAN-D4 against ωB97M-V": {"on_each_member's_sign": {"agree": 6, "disagree": 0}, "on_each_pair's_order": {"agree": 13, "disagree": 1, "too_close_to_tell": 1}, "mean_difference": 0.0683, "mean_absolute_difference_as_percent_of_the_mean_size": 7.2, "mean_absolute_difference_in_changes_between_members_as_percent_of_their_mean_size": 36.5}, "B2GP-PLYP-D3(BJ) against ωB97M-V": {"on_each_member's_sign": {"agree": 6, "disagree": 0}, "on_each_pair's_order": {"agree": 14, "disagree": 0, "too_close_to_tell": 1}, "mean_difference": 0.06, "mean_absolute_difference_as_percent_of_the_mean_size": 3.2, "mean_absolute_difference_in_changes_between_members_as_percent_of_their_mean_size": 16.4}, "CCSD(T) against ωB97M-V": {"on_each_member's_sign": {"agree": 6, "disagree": 0}, "on_each_pair's_order": {"agree": 14, "disagree": 0, "too_close_to_tell": 1}, "mean_difference": 0.00167, "mean_absolute_difference_as_percent_of_the_mean_size": 1.7, "mean_absolute_difference_in_changes_between_members_as_percent_of_their_mean_size": 8.7}}}, {"quantity": "the threshold at 0 K of dissociative ionisation, in eV", "methods_and_checks": ["A threshold is the least energy that an electron has to bring for the parts at rest, with no barrier or resonance calculated, and a negative one means that the step gives out energy. Single points in PySCF, in a triple-zeta basis with diffuse functions (quadruple zeta for CCSD(T)), on ωB97X-D3(BJ) structures, with a shared spin–orbit shift and, unless the value is vertical, zero-point energy. A member may never have been made. Each ion has the lowest form that any start reached. Other isomers weren't searched for, and may lie lower. The check that follows covers only the members that are marked as within it. On 16 measured thresholds of dissociative ionisation (of halomethanes, three hydrides and three carbonyls), ωB97M-V is off by a mean of 0.25 eV (2.1%), which passes the limit of 3% that was set beforehand, as do its trends."], "members": [{"member": "e⁻ + AlMe2(SiH3) → AlMe(SiH3)⁺ + CH3 + 2 e⁻", "ωB97M-V": 9.59, "PBE0-D3(BJ)": 9.57, "r²SCAN-D4": 9.51, "B2GP-PLYP-D3(BJ)": 9.5, "CCSD(T)": 9.66}, {"member": "e⁻ + InMe2(SiH3) → InMe(SiH3)⁺ + CH3 + 2 e⁻", "ωB97M-V": 8.58, "PBE0-D3(BJ)": 8.48, "r²SCAN-D4": 8.39, "B2GP-PLYP-D3(BJ)": 8.42, "CCSD(T)": 8.59}, {"member": "e⁻ + SiMe2(SiH3) → SiMe(SiH3)⁺ + CH3 + 2 e⁻", "ωB97M-V": 10.41, "PBE0-D3(BJ)": 10.52, "r²SCAN-D4": 10.43, "B2GP-PLYP-D3(BJ)": 10.4, "CCSD(T)": 10.55}, {"member": "e⁻ + GeMe2(SiH3) → GeMe(SiH3)⁺ + CH3 + 2 e⁻", "ωB97M-V": 9.87, "PBE0-D3(BJ)": 9.92, "r²SCAN-D4": 9.86, "B2GP-PLYP-D3(BJ)": 9.87, "CCSD(T)": 10.03}, {"member": "e⁻ + SnMe2(SiH3) → SnMe(SiH3)⁺ (rearranged) + CH3 + 2 e⁻", "note": "SnMe(SiH3)⁺ has 1 new C–Si contact at a bonding distance (1.88 Å). So this value isn't comparable with an intact ion's.", "ωB97M-V": 8.84, "PBE0-D3(BJ)": 8.9, "r²SCAN-D4": 8.84, "B2GP-PLYP-D3(BJ)": 8.79, "CCSD(T)": 8.94}], "agreement": {"margin": 0.05, "all methods": {"on_each_member's_sign": {"agree": 5, "disagree": 0}, "on_each_pair's_order": {"agree": 10, "disagree": 0}}, "PBE0-D3(BJ) against ωB97M-V": {"on_each_member's_sign": {"agree": 5, "disagree": 0}, "on_each_pair's_order": {"agree": 10, "disagree": 0}, "mean_difference": 0.02, "mean_absolute_difference_as_percent_of_the_mean_size": 0.7, "mean_absolute_difference_in_changes_between_members_as_percent_of_their_mean_size": 10.7}, "r²SCAN-D4 against ωB97M-V": {"on_each_member's_sign": {"agree": 5, "disagree": 0}, "on_each_pair's_order": {"agree": 10, "disagree": 0}, "mean_difference": -0.052, "mean_absolute_difference_as_percent_of_the_mean_size": 0.6, "mean_absolute_difference_in_changes_between_members_as_percent_of_their_mean_size": 10.7}, "B2GP-PLYP-D3(BJ) against ωB97M-V": {"on_each_member's_sign": {"agree": 5, "disagree": 0}, "on_each_pair's_order": {"agree": 10, "disagree": 0}, "mean_difference": -0.062, "mean_absolute_difference_as_percent_of_the_mean_size": 0.7, "mean_absolute_difference_in_changes_between_members_as_percent_of_their_mean_size": 8.5}, "CCSD(T) against ωB97M-V": {"on_each_member's_sign": {"agree": 5, "disagree": 0}, "on_each_pair's_order": {"agree": 10, "disagree": 0}, "mean_difference": 0.096, "mean_absolute_difference_as_percent_of_the_mean_size": 1.0, "mean_absolute_difference_in_changes_between_members_as_percent_of_their_mean_size": 7.9}}}, {"quantity": "the threshold at 0 K of dissociative attachment, with the electron on what remains, in eV", "methods_and_checks": ["A threshold is the least energy that an electron has to bring for the parts at rest, with no barrier or resonance calculated, and a negative one means that the step gives out energy. Single points in PySCF, in a triple-zeta basis with diffuse functions (quadruple zeta for CCSD(T)), on ωB97X-D3(BJ) structures, with a shared spin–orbit shift and, unless the value is vertical, zero-point energy. A member may never have been made. Each ion has the lowest form that any start reached. Other isomers weren't searched for, and may lie lower. Thresholds of attachment aren't checked against measurements."], "members": [{"member": "e⁻ + AlMe2(SiH3) → AlMe(SiH3)⁻ + CH3", "ωB97M-V": 2.11, "PBE0-D3(BJ)": 2.05, "r²SCAN-D4": 1.98, "B2GP-PLYP-D3(BJ)": 2.11, "CCSD(T)": 2.03}, {"member": "e⁻ + InMe2(SiH3) → InMe(SiH3)⁻ + CH3", "ωB97M-V": 1.07, "PBE0-D3(BJ)": 1.0, "r²SCAN-D4": 0.83, "B2GP-PLYP-D3(BJ)": 1.0, "CCSD(T)": 0.98}, {"member": "e⁻ + SiMe2(SiH3) → SiMe(SiH3)⁻ + CH3", "ωB97M-V": 1.55, "PBE0-D3(BJ)": 1.58, "r²SCAN-D4": 1.42, "B2GP-PLYP-D3(BJ)": 1.6, "CCSD(T)": 1.51}, {"member": "e⁻ + GeMe2(SiH3) → GeMe(SiH3)⁻ + CH3", "ωB97M-V": 0.95, "PBE0-D3(BJ)": 0.95, "r²SCAN-D4": 0.77, "B2GP-PLYP-D3(BJ)": 0.99, "CCSD(T)": 0.94}, {"member": "e⁻ + SnMe2(SiH3) → SnMe(SiH3)⁻ + CH3", "ωB97M-V": 0.47, "PBE0-D3(BJ)": 0.42, "r²SCAN-D4": 0.24, "B2GP-PLYP-D3(BJ)": 0.42, "CCSD(T)": 0.41}], "agreement": {"margin": 0.05, "all methods": {"on_each_member's_sign": {"agree": 5, "disagree": 0}, "on_each_pair's_order": {"agree": 9, "disagree": 0, "too_close_to_tell": 1}}, "PBE0-D3(BJ) against ωB97M-V": {"on_each_member's_sign": {"agree": 5, "disagree": 0}, "on_each_pair's_order": {"agree": 9, "disagree": 0, "too_close_to_tell": 1}, "mean_difference": -0.03, "mean_absolute_difference_as_percent_of_the_mean_size": 3.4, "mean_absolute_difference_in_changes_between_members_as_percent_of_their_mean_size": 6.7}, "r²SCAN-D4 against ωB97M-V": {"on_each_member's_sign": {"agree": 5, "disagree": 0}, "on_each_pair's_order": {"agree": 10, "disagree": 0}, "mean_difference": -0.182, "mean_absolute_difference_as_percent_of_the_mean_size": 14.8, "mean_absolute_difference_in_changes_between_members_as_percent_of_their_mean_size": 8.2}, "B2GP-PLYP-D3(BJ) against ωB97M-V": {"on_each_member's_sign": {"agree": 5, "disagree": 0}, "on_each_pair's_order": {"agree": 9, "disagree": 0, "too_close_to_tell": 1}, "mean_difference": -0.006, "mean_absolute_difference_as_percent_of_the_mean_size": 3.4, "mean_absolute_difference_in_changes_between_members_as_percent_of_their_mean_size": 8.5}, "CCSD(T) against ωB97M-V": {"on_each_member's_sign": {"agree": 5, "disagree": 0}, "on_each_pair's_order": {"agree": 9, "disagree": 0, "too_close_to_tell": 1}, "mean_difference": -0.056, "mean_absolute_difference_as_percent_of_the_mean_size": 4.6, "mean_absolute_difference_in_changes_between_members_as_percent_of_their_mean_size": 5.2}}}]}